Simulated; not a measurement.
{"formula": "SrLaIr4Ge4", "space_group": "P4/mmm", "property": "optical response and colour of a metal", "method": {"name": "r²SCAN", "program": "dft", "known_error": "In our tests on 21 metals, its reflectance near 633 nm missed the measured one by 4 percentage points in the median, but by 19 to 28 in copper, TiN and AuAl₂, and in an earlier test by 38 in VN."}, "notes": ["The spectrum is that of independent particles, without local fields or spin–orbit coupling. The free electrons' damping isn't calculated, but taken as 0.1 eV. The transitions between bands are smeared by 0.1 eV, and their lifetimes, which would smooth peaks and dips, are left out.", "A reflectance is a flat surface's at normal incidence, and the colour is that of its mirror reflection in daylight. They and ε are means over polarisations. The film is free-standing and has that mean ε, and the sunlight is AM1.5G. The sphere is far smaller than the wavelength, and a value for a range is a mean over photon energy.", "r²SCAN misplaces the f levels of La, so the transitions from or to them are unreliable.", "The lowest plasmon is taken as the first energy at which ε₁ rises through zero with an ε₂ under 2, or under 5 if that zero is sharp. The strongest peak of energy loss can lie far higher. Over 8 eV ε₁ often grazes zero, so the plasmon can be many eV wide, and another zero could have counted. Its energy hasn't been tested against measurement."], "structure": {"cell": {"a": 4.201, "c": 10.664}, "sites": [["Sr", "1a", 0, 0, 0], ["La", "1d", 0.5, 0.5, 0.5], ["Ir", "4i", 0, 0.5, 0.2533], ["Ge", "2g", 0, 0, 0.3728], ["Ge", "2h", 0.5, 0.5, 0.1296]], "relaxed_in": "r²SCAN", "starting_structure": "a guess, made by putting other elements into another crystal's structure, and relaxing or resizing it with learned potentials"}, "values": {"unscreened_plasma_energy_of_free_electrons_eV": 4.06, "least_unscreened_plasma_energy_over_polarisations_eV": 3.21, "polarisation_of_plasmon_and_onset": "along c", "lowest_plasmon_eV": 14.87, "interband_onset_eV": null, "reflectance_percent": {"450 nm": 43, "550 nm": 40, "633 nm": 42, "650 nm": 43}, "permittivity_at_633_nm": {"ε1": 4.6, "ε2": 14}, "interband_ε2": {"0.5 eV": 14, "0.75 eV": 14, "1 eV": 15, "1.25 eV": 19, "1.5 eV": 19, "2 eV": 14, "3 eV": 14, "5 eV": 8.9}, "colour_CIELAB": {"L*": 70, "a*": 3, "b*": -2, "C*": 4}, "sunlight_absorbed_by_an_opaque_piece_percent": 50, "daylight_through_a_10_nm_film_percent": 34, "width_of_hyperbolic_range_eV": 0.29, "absorption_of_a_small_sphere_in_water_um2_per_um3": {"400 to 700 nm": 15, "700 to 1350 nm": 6.7}, "mean_interband_ε2_from_800_to_2500_nm": 16}, "ground_state": {"method": "r²SCAN", "program": "dft", "energy_above_hull_meV_per_atom": 14, "magnetic_order": "none"}, "notes_on_the_results": {"notes": ["The free electrons' plasma energy is 4.06 eV (3.2 across c and 5.4 along c). The plasmon is given for light polarised along c, where the crystal conducts best. That polarisation's ε₁ first rises through zero at 1.87 eV, but with an ε₂ of 6.0 that is too damped to count as a plasmon. The lowest zero that is sharp, or has little loss, is the plasmon at 14.87 eV.", "Up to 8 eV, the mean ε₂ of the transitions between bands has local peaks of 20 at 1.4 eV and 14 at 2.8 eV. For light polarised along c, the ε₂ of the transitions between bands is already over 1 at 0.3 eV, the lowest energy that is looked at, so no onset is given. A clear window, in which it stays under 1 just above the plasmon, is looked for only where the plasmon lies under 5 eV.", "At 633 nm, by axis, ε is 6.1 + 18i across c and 1.6 + 6.4i along c. Depending on the polarisation, it reflects 48% across c and 30% along c, a contrast of 17 points by the unrounded values.", "Between 0.5 and 5 eV, a small sphere of it in water absorbs with its most prominent peak at 1.74 eV, where its cross-section for each volume is 15 μm² per μm³ and ε is −2.8 + 5.9i for the polarisation that absorbs most. By 5 eV that cross-section has risen further, to 51. The sphere's plasmon needs ε₁ near −3.5 and a small ε₂.", "From 0.77 eV to 1.06 eV the crystal is hyperbolic: ε₁ is negative for one polarisation and positive for another, and in both larger in size than ε₂. The loss matters least at 0.89 eV, where ε is 18 + 13i across c and −34 + 19i along c. Its lower end is set by the positive ε₁, and just beyond it ε is 11 + 11i across c. Its upper end is set by the positive ε₁, and just beyond it ε is 20 + 20i across c."]}, "run_times": {"this_property": ["r²SCAN single point with independent-particle optics (10 atoms, 300 k-points, 75-point k-mesh for the optics, 166 bands, k·p interpolation between the k-points): 88 s on 4 vCPUs (AMD EPYC)."]}}